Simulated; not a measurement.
{"property": "adsorption energy", "adsorbate": "C2H2", "adsorbate_name": "acetylene", "adsorbate_formula": "C2H2", "surface": "bare Ir(111)", "series": ["Adsorption of the C2 hydrocarbons on bare Ir(111), changing the order of the C–C bond", "Adsorption of C2H2 on the close-packed faces of bare metals, changing the metal"], "definition": "The energy of the slab with one adsorbate, less those of the relaxed clean slab and the free adsorbate, so that a negative one means binding. It has no zero-point, thermal or spin–orbit term.", "method": "Plane-wave PAW DFT, with a dipole correction and Gaussian smearing of 0.2 eV, extrapolated to none. r²SCAN+rVV10 relaxed the slabs at a cutoff of 570 eV with a shifted 2×2 mesh, and their energies are single points with a shifted 3×3 mesh. rev-vdW-DF2, vdW-DF2 and RPBE each relaxed the lowest structure and its references again, with no search of its own (so a looser form may be lower in it) and with the slab scaled to its own lattice, at 510 eV (570 for vdW-DF2). The free adsorbate is in a box, at Γ with 0.01 eV of smearing. The DFT code's cutoffs are the middle of a smooth edge, and its single points have its search for lower electronic states. The slab's runs have no spin.", "slab": "The slab was cut from the bulk crystal, with 4 atomic layers. The lowest 2 are held at the bulk's places. Its cell has 64 Ir, and one adsorbate on one side, which is 0.98 per nm².", "search": "The learned potential PET-MAD with D3 and another learned potential proposed poses from 208 starts and 48 further moves. DFT took a few steps in 9 trials, and went on to relax 2. The search was for the whole molecule, and didn't look for its reactions, whose products may lie much lower. Starts were put in contact, so a barrier may lie between the gas and a structure here.", "known_errors": "Against 16 measured energies of NH₃ and small organic molecules on Cu, Ag, Au and Pt, r²SCAN+rVV10 failed our check. It missed them by 0.22 eV on average (31% of their mean), always binding too strongly, and changes between like cases by 0.22 eV (42%). The other methods' errors in the energies were 11% in rev-vdW-DF2, 34% in vdW-DF2 and 55% in RPBE (4 cases). Against the RPA on its own structures, on Cu, Ru, Mo and TiN, r²SCAN+rVV10 bound molecules more strongly by 0.42 eV on average (44%, in 38 cases), and atoms and radicals by 0.45 eV (12%, in 17). rev-vdW-DF2 did so by 21% and 13%. In 70 random cases, two searches that were at least as thorough as this one differed by over 0.05 eV in five (by up to 1.2 eV, or about 50%), and in a sixth only one of them found a minimum with the molecule whole. So a lower structure is missed in a few per cent or more. In 25 cases, 1.3 to 2 times the area moved the energy by 0.02 eV on average (1%), and 0.19 at most. On ten metallic faces two more held layers moved CO's and O's energies by 0.06 eV on average (2%), and by 0.13 at most. ", "adsorption_energy_eV": {"r²SCAN+rVV10": -3.21, "rev-vdW-DF2": -2.92, "vdW-DF2": -1.79, "RPBE": -2.23}, "agreement": "The 4 functionals agree on the sign. They span 1.42 eV, or 44% of r²SCAN+rVV10's value.", "log10_of_the_desorption_rate_per_s": {"about": "Only an estimate, which takes the binding energy for the barrier. Its prefactor of 1e15 per second is assumed, and could be off by two or three powers of ten. Each 0.1 eV of error in the energy is about another, and r²SCAN+rVV10 mostly binds too strongly, so the true rate is probably higher, and may lie outside the range. A reaction may come first.", "150 °C": {"r²SCAN+rVV10": -23, "range_over_the_functionals": [-23, -6]}, "300 °C": {"r²SCAN+rVV10": -13, "range_over_the_functionals": [-13, -1]}}, "in_r²SCAN+rVV10": {"geometry": {"about": "A bond here is a distance within 0.4 Å of the sum of two covalent radii, or 0.3 Å with H.", "binding": "2 of its C are each bonded to 2 Ir of the surface.", "bonds_to_the_surface": {"adsorbate C (which had bonds to 1 C and 1 H) to surface Ir": {"ang": [2.02, 2.02, 2.18, 2.19], "bond_index_ICOBI": [0.7, 0.7, 0.4, 0.4]}}, "height_of_its_lowest_C_over_the_outermost_Ir_ang": 1.68, "its_most_changed_bonds_free_and_adsorbed_ang": {"C–C": [[1.198, 1.404]], "C–H": [[1.062, 1.088], [1.063, 1.088]]}, "largest_move_in_the_slab_but_for_H_ang": {"Ir": 0.13}, "shortest_distance_to_its_periodic_images_ang": 8.2}, "parts_of_the_energy_eV": {"straining_the_slab": 0.26, "straining_the_adsorbate": 3.07, "joining_the_two_in_those_shapes": -6.54}, "rVV10's_term_within_the_whole_eV": -0.29, "bader_charges_e": {"warning": "Some basins in these runs were ill defined or lay off the nuclei, so these charges are less sure than usual.", "net_on_the_adsorbate's_atoms": -0.31, "at_its_closest_bonds_before_and_after": {"adsorbate C (which had bonds to 1 C and 1 H)": [-0.16, -0.23], "surface Ir": [-0.07, 0.08]}}, "dipole_of_the_free_adsorbate_debye": 0.0, "work_function_clean_and_covered_eV": [5.63, 5.15], "d_band_centre_of_the_clean_site_from_the_fermi_level_eV": {"Ir": -2.32}, "vibrations": {"about": "Harmonic and unscaled. The slab is fixed. Modes against the surface are rough, and those under 100 cm⁻¹ aren't listed.", "free_per_cm": [3516, 3416, 2059, 767, 765, 632, 631], "adsorbed_per_cm": [3119, 3101, 1239, 1166, 1006, 863, 781, 631, 561, 327, 291, 263], "change_of_zero_point_energy_on_adsorption_eV": 0.1}, "other_relaxed_structures": [{"binding": "2 of its C are each bonded to 3 Ir of the surface.", "closest_bonds": ["adsorbate C (which had bonds to 1 C and 1 H) to surface Ir, 2.11 Å", "adsorbate C (which had bonds to 1 C and 1 H) to surface Ir, 2.12 Å"], "energy_from_the_same_zero_eV": -2.77}], "structure": {"about": "In Å, from the slab's nearest atom, with z along the outward normal.", "cell_ang": [[10.844, 0.0, 0.0], [-5.422, 9.391, 0.0], [0.0, 0.0, 28.0]], "adsorbate": ["C -0.70 1.02 1.60", "C -2.10 1.03 1.60", "H -0.08 1.35 2.43", "H -2.72 1.36 2.43"], "nearest_atoms_of_the_slab": ["Ir 0.00 0.00 0.00", "Ir -2.79 0.01 -0.01", "Ir -1.40 2.37 0.03", "Ir 1.35 2.40 -0.11", "Ir -4.16 2.40 -0.11", "Ir -1.40 -2.33 -0.10", "Ir -5.49 0.01 -0.10", "Ir 2.69 0.01 -0.09", "Ir -1.40 0.79 -2.26", "Ir -2.75 4.72 -0.10"]}}, "as_the_other_functionals_relaxed_it": {"rev-vdW-DF2": {"lattice_longer_by_percent": 0.6, "bond_from_its_C_to_Ir_ang": 2.03}, "vdW-DF2": {"lattice_longer_by_percent": 4.0, "bond_from_its_C_to_Ir_ang": 2.06}, "RPBE": {"lattice_longer_by_percent": 1.4, "bond_from_its_C_to_Ir_ang": 2.04}}, "orbital_levels_from_the_vacuum_eV": {"about": "An empty level within 1.2 eV of the vacuum is left out.", "r²SCAN+rVV10": {"free_adsorbate": {"highest_filled": -7.4}}}, "runs_below": "They are those on the slab with its adsorbate, and any that ran out of memory. The references' had like inputs, and are left out with their warnings. The first steps were stopped after six on purpose, which the DFT code can call a failure.", "run_times": ["relaxations with a learned potential, and not DFT (68 atoms): 19 s on one shared H100.", "search for poses with the learned potential PET-MAD-S 1.6.0 and D3 (68 atoms): 890 s on 16 vCPUs (AMD EPYC).", "r²SCAN+rVV10 first steps from several poses in the DFT code, 3 runs (68 atoms): 363 to 1,327 s each on 8 vCPUs (Intel Xeon).", "r²SCAN+rVV10 forces at displaced structures, for vibrations, in the DFT code (68 atoms): 3,833 s on 8 vCPUs (Intel Xeon).", "r²SCAN+rVV10 single point, 2 runs (68 atoms): 310 to 1,138 s each on 8 vCPUs (AMD EPYC, Intel Xeon).", "rev-vdW-DF2 relaxation (68 atoms): 136 s on 8 vCPUs (AMD EPYC).", "rev-vdW-DF2 single point (68 atoms): 155 s on 8 vCPUs (Intel Xeon).", "vdW-DF2 relaxation (68 atoms): 305 s on 8 vCPUs (Intel Xeon).", "vdW-DF2 single point (68 atoms): 156 s on 8 vCPUs (AMD EPYC).", "RPBE relaxation (68 atoms): 146 s on 8 vCPUs (Intel Xeon).", "RPBE single point (68 atoms): 106 s on 8 vCPUs (AMD EPYC)."]}